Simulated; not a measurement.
{"step": "O–H → bare O + H on a nearby anion", "site": "a dangling bond on O, backed by two Al", "place": "2.1 Å into the amorphous Al₂O₃ from interface 2, monolayer MoS₂ over amorphous Al₂O₃", "stack": "amorphous Al₂O₃ on monolayer MoS₂", "series": ["the step X–H → bare X + H on a nearby anion (X is the site's own atom), at the dangling bonds in a stack of amorphous Al₂O₃ on monolayer MoS₂"], "model": "The clean cell has 210 atoms and is 12.7 × 11.0 Å in the plane. It repeats 6 Å of monolayer MoS₂ and 13 Å of amorphous Al₂O₃, with no vacuum. The periodic stack alternates unstrained monolayer MoS₂ with amorphous Al₂O₃, whose outermost O atoms are 11 Å apart, across van der Waals gaps. The oxide's faces have 2.9 hydroxyl groups per nm². The oxide was melted and quenched alone, between flat walls, on the learned potential NEP89, and then annealed on the learned potential PET-MAD, while a restraint kept the film from polarising along the normal. This one was chosen from 8 that r²SCAN+rVV10 relaxed, by their energies, gaps, built-in fields and odd coordinations. r²SCAN+rVV10 aged it by keeping whichever of 168 local disturbances lowered it, and relaxed its atoms and its period. It is one model of many possible local structures. The disorder of so small a cell leaves a built-in field of about 0.4 V/nm in the film, in HSE06, which shifts its levels with depth.", "method": "Plane-wave PAW DFT in our DFT code, with waves that fade out about a cutoff of 510 eV and end at 561, the one k-point (¼, ¼, ¼) and 0.01 eV of Gaussian smearing. A model of springs sketched routes for this step, with its possible partners and the sides from which they meet. A learned potential followed those, and proposed 3 routes. The meta-GGA r²SCAN took a single point at each one's top, and relaxed the ends of the lowest 2, with all atoms free in a fixed lattice. It ran a climbing-image nudged elastic band of five inner images on 1 of them. The screened hybrid HSE06 then relaxed that route's ends and band again. The values in the double range-separated hybrid HISS are single points on HSE06's structures. The values in the GGA RPBE are single points on r²SCAN's structures. In this stack r²SCAN has rVV10 and HSE06 has D3(BJ), and the others have no dispersion. The periodic images of each stage's fitted dipole are removed by this study's own model of layered dielectrics. In the model that corrects for periodic images, the sheet has its bulk crystal's permittivities over one layer's spacing, and a further 0.6 Å of vacuum, with smoothed edges, parts it from the insulator on each side. That width was fitted to the far atoms' potentials in 58 charged states of such stacks with glasses, and in five with h-BN. Every functional's start, top and end were solved with a search for lower electronic states. This is one step at one site of one model, and another mechanism can be lower. The energies have no vibrations, tunnelling or temperature.", "known_errors": "Against 10 measured activation energies of H₂'s reaction with dangling bonds and of the H's loss, with zero-point terms, HSE06 was 0.35 eV off on average (16% of their size). That missed our marks, but beat predicting no change between like cases. The others' mean misses were: HISS 0.36 eV (17%), r²SCAN 0.39 eV (18%). At the Si and Ge of a channel, its barriers counted from H₂ in the gas were on average 0.33 eV too low (21%), and its energies to free an H atom 0.48 eV too high (18%). Some of the measured barriers count from H₂ dissolved in the oxide, which could move that first error by 0.1 eV (6%) either way. Those are all in Si, SiGe, SiC or SiO₂, and no other material's, passivant's or step's energy was checked. In 162 cases drawn at random, a wider search from another seed found a top over 0.1 eV lower in r²SCAN for 11, by up to 1.05 eV (65% of its barrier). In 124 cases, VASP's r²SCAN barrier on the same structures differed by 0.01 eV on average (0.9%).", "conventions": "The reaction energy is the end's less the start's. Each is this route's own local minimum, with the reactants or the products side by side, and their lowest form can lie well under it. Atoms keep their numbers in the clean stack, but for added ones and the site's own H, which follow those, and z runs across the layers. Each near atom is given in one periodic image, so a bond may cross the cell's edge. An IAO charge is an atom's charge in our DFT code's intrinsic atomic orbitals.", "bonds_in_HSE06": {"broken": ["O164–H211"], "formed": ["Al100–O145", "O157–H211"]}, "barrier_eV": {"HSE06": 1.44, "HISS": 1.52, "r²SCAN": 1.42, "RPBE": 1.39}, "reverse_barrier_eV": {"HSE06": 0.43, "HISS": 0.49, "r²SCAN": 0.46, "RPBE": 0.54}, "reaction_energy_eV": {"HSE06": 1.01, "HISS": 1.03, "r²SCAN": 0.96, "RPBE": 0.85}, "eV over the neutral passivated site alone": {"start": {"HSE06": 0.04, "HISS": 0.03, "r²SCAN": 0.06, "RPBE": 0.04}, "top": {"HSE06": 1.48, "HISS": 1.55, "r²SCAN": 1.48, "RPBE": 1.43}, "end": {"HSE06": 1.05, "HISS": 1.06, "r²SCAN": 1.02, "RPBE": 0.89}}, "agreement_of_the_functionals": {"spread_of_the_barrier": "0.13 eV, or 9% of HSE06's barrier", "all_give_the_reaction_energy_one_sign": true}, "paths": {"HSE06": {"distance_along_it_angstrom": [0.0, 0.94, 1.46, 2.41, 3.27, 4.44, 5.5], "uncorrected_energy_eV": [0.0, 0.0, 0.03, 0.53, 1.45, 1.1, 1.02], "lengths_angstrom": {"Al100–O145": [2.46, 2.5, 2.23, 2.01, 1.93, 1.89, 1.91], "O157–H211": [2.9, 2.92, 2.77, 2.03, 1.15, 0.96, 0.96], "O164–H211": [0.96, 0.96, 0.96, 0.96, 1.35, 2.53, 2.98]}}, "r²SCAN": {"distance_along_it_angstrom": [0.0, 0.44, 1.18, 1.91, 2.57, 3.59, 4.56], "uncorrected_energy_eV": [0.0, 0.0, 0.14, 0.67, 1.43, 1.09, 0.97], "lengths_angstrom": {"Al100–O145": [2.31, 2.31, 2.21, 2.09, 1.99, 1.93, 1.93], "O157–H211": [2.9, 2.89, 2.49, 1.84, 1.15, 0.97, 0.97], "O164–H211": [0.96, 0.96, 0.96, 0.98, 1.37, 2.42, 3.02]}}}, "hydrogen's_vibrations_in_r²SCAN": {"moving_atoms_with_all_others_held": ["H211"], "harmonic_modes_per_cm": {"start": [588, 759, 3682], "top": ["776i", 1205, 1666], "end": [669, 829, 3651]}, "zero_point_energy_to_add_eV": {"barrier": {"H": -0.134, "D": -0.095}, "reverse_barrier": {"H": -0.141, "D": -0.1}, "reaction_energy": {"H": 0.007, "D": 0.005}}}, "rates": {"about": "Estimates as (kT/h) exp(−barrier/kT), with any zero-point term above, and with no entropy or tunnelling. They are for atoms that already lie as at that end, so the supply of a reactant isn't in them. A barrier under 0.15 eV has none, nor has a path with no top between its ends, or an end that is held or that lies over a dip. The isotope ratio is from the harmonic partition functions of the modes above. An error of 0.1 eV is a factor of 18 at 125 °C, and of 6 at 400 °C.", "forward at 125 °C": {"log10_per_second": {"HSE06": -3.6, "HISS": -4.6, "r²SCAN": -3.4, "RPBE": -3.0}, "spread_in_decades": 1.6, "rate_over_that_with_D_for_every_moving_H": 3.7}, "forward at 400 °C": {"log10_per_second": {"HSE06": 3.4, "HISS": 2.8, "r²SCAN": 3.5, "RPBE": 3.7}, "spread_in_decades": 0.9, "rate_over_that_with_D_for_every_moving_H": 2.4}, "reverse at 125 °C": {"log10_per_second": {"HSE06": 9.3, "HISS": 8.5, "r²SCAN": 8.9, "RPBE": 7.9}, "spread_in_decades": 1.4, "rate_over_that_with_D_for_every_moving_H": 3.8}, "reverse at 400 °C": {"log10_per_second": {"HSE06": 11.0, "HISS": 10.5, "r²SCAN": 10.8, "RPBE": 10.2}, "spread_in_decades": 0.8, "rate_over_that_with_D_for_every_moving_H": 2.4}}, "electrons_in_HSE06": {"gap of monolayer MoS₂, eV": 2.12, "start": {"iao_charges": {"H211": 0.4, "O164": -0.81, "O157": -0.91}}, "top": {"iao_charges": {"H211": 0.4, "O164": -0.94, "O157": -0.83}, "localised orbitals over the valence edge of monolayer MoS₂": [{"eV": -1.49, "spin": "both", "filling": 1.0, "largest_shares": {"O164": 0.19, "O136": 0.06, "O165": 0.05, "O185": 0.04}}]}, "end": {"iao_charges": {"H211": 0.44, "O164": -0.98, "O157": -0.74}, "localised orbitals over the valence edge of monolayer MoS₂": [{"eV": -0.67, "spin": "both", "filling": 1.0, "largest_shares": {"O164": 0.33}}, {"eV": -0.64, "spin": "both", "filling": 1.0, "largest_shares": {"O164": 0.29}}]}}, "ends_in_HSE06": {"start": [{"atom": "H211", "bonds_angstrom": {"O164": 0.959}}, {"atom": "O164", "bonds_angstrom": {"H211": 0.959, "Al92": 1.788, "Al68": 2.098}, "bond_angles_degrees": [88.4, 110.4, 119.7]}, {"atom": "O157", "bonds_angstrom": {"Al100": 1.739, "Al89": 1.834, "Al68": 1.862}, "bond_angles_degrees": [97.5, 99.9, 102.6]}], "end": [{"atom": "H211", "bonds_angstrom": {"O157": 0.962}}, {"atom": "O164", "bonds_angstrom": {"Al92": 1.724, "Al68": 1.816}, "bond_angles_degrees": [90.7]}, {"atom": "O157", "bonds_angstrom": {"H211": 0.962, "Al100": 1.898, "Al89": 1.948, "Al68": 1.989}, "bond_angles_degrees": [95.2, 95.3, 98.9, 114.8, 121.2, 125.0]}]}, "near_atoms_in_HSE06_angstrom": {"start": {"H211": [-0.72, 1.27, 0.93], "O157": [0.02, -1.03, -0.67], "O164": [-0.3, 1.6, 0.13], "Al68": [-0.84, 0.4, -1.51], "H207": [1.56, 1.18, 1.16], "Al89": [1.69, -0.97, -1.42], "O133": [0.87, 0.39, -2.46], "Al100": [-0.62, -2.34, -1.62], "O189": [-2.61, 0.29, -1.02], "Al92": [-1.0, 3.0, -0.73], "O132": [2.48, 1.37, 1.38], "O156": [3.01, 0.25, -1.25], "O179": [-1.01, 2.08, -2.19], "O145": [-1.46, -0.55, -3.06], "Al62": [2.12, 1.58, -2.31], "O112": [1.17, -2.24, -2.73], "O138": [2.81, -2.36, -0.82], "O166": [0.21, -3.77, -0.96], "O180": [2.36, 2.91, -1.14], "O161": [-2.68, 3.08, -0.28], "O170": [-2.3, -2.77, -1.75], "O142": [-0.03, 4.41, -1.17]}, "top, those over 0.1 Å from the start": {"H211": [0.0, 0.0, 0.0], "O157": [0.14, -1.0, -0.55], "O164": [-0.24, 1.32, -0.08], "Al68": [-0.82, 0.45, -1.67], "H207": [1.44, 1.34, 1.08], "Al89": [1.8, -0.97, -1.43], "Al100": [-0.64, -2.23, -1.7], "O189": [-2.6, 0.21, -1.23], "Al92": [-0.88, 2.85, -0.72], "O132": [2.35, 1.45, 1.37], "O179": [-1.07, 2.08, -2.31], "O145": [-1.11, -0.87, -2.98], "O112": [1.33, -2.2, -2.71], "O166": [0.22, -3.69, -1.03], "O161": [-2.6, 3.0, -0.31]}, "end, those over 0.1 Å from the start": {"H211": [-0.05, -1.41, 0.31], "O157": [0.11, -1.14, -0.59], "O164": [-0.15, 1.55, 0.05], "Al68": [-0.7, 0.52, -1.34], "H207": [1.35, 1.42, 0.96], "Al89": [1.88, -1.0, -1.41], "O133": [0.97, 0.36, -2.28], "Al100": [-0.6, -2.3, -1.92], "O189": [-2.5, 0.21, -1.05], "Al92": [-0.86, 2.94, -0.68], "O132": [2.28, 1.42, 1.3], "O156": [3.16, 0.23, -1.22], "O145": [-1.17, -0.81, -2.98], "Al62": [2.21, 1.57, -2.24], "O112": [1.31, -2.21, -2.72], "O138": [2.9, -2.39, -0.79], "O166": [0.25, -3.69, -1.03], "O180": [2.5, 2.93, -1.14], "O161": [-2.58, 3.05, -0.29]}}, "run_times": ["r²SCAN relaxation in our DFT code (210 atoms): 71 s on 16 vCPUs (AMD EPYC).", "r²SCAN single point with a search for lower states in our DFT code, 4 runs (210 atoms): 210 to 646 s each on 16 vCPUs (AMD EPYC, Intel Xeon).", "sketches of the reaction's routes from a model of springs: 5 s on 2 vCPUs (AMD EPYC).", "searches for saddles and their ends with a learned potential, and not DFT (210 atoms): 24 s on one shared H100.", "r²SCAN single point in our DFT code, 3 runs (210 atoms): 41 to 73 s each on 16 vCPUs (Intel Xeon).", "r²SCAN relaxation of a reaction's end in our DFT code, 4 runs (210 atoms): 77 to 172 s each on 16 vCPUs (AMD EPYC, Intel Xeon).", "r²SCAN elastic band in our DFT code (210 atoms): 1,015 s on 16 vCPUs (Intel Xeon).", "HSE06 relaxation in our DFT code (210 atoms): 489 s on 16 vCPUs (AMD EPYC).", "HSE06 single point with a search for lower states in our DFT code (210 atoms): 40 s on one H200.", "HSE06 relaxation of a reaction's end in our DFT code, 2 runs (210 atoms): 430 to 900 s each on 16 vCPUs (Intel Xeon, Intel Xeon 6975P-C).", "HSE06 elastic band in our DFT code (210 atoms): 4,152 s on 16 vCPUs (Intel Xeon).", "HSE06 single point with a search for lower states in our DFT code, 3 runs (210 atoms): 2,089 to 3,726 s each on 16 vCPUs (Intel Xeon).", "HISS single point with a search for lower states in our DFT code, 3 runs (210 atoms): 1,171 to 5,703 s each on 16 vCPUs (AMD EPYC, Intel Xeon).", "HISS single point with a search for lower states in our DFT code (210 atoms): 93 s on one H200.", "RPBE single point with a search for lower states in our DFT code, 4 runs (210 atoms): 79 to 168 s each on 16 vCPUs (AMD EPYC, Intel Xeon).", "r²SCAN displacements of hydrogen in our DFT code, 3 runs (210 atoms): 167 to 301 s each on 16 vCPUs (Intel Xeon, Intel Xeon Platinum 8488C)."]}